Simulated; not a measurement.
{"formula": "BaSiO3", "space_group": "R-3m", "property": "refractive index and optical absorption", "method": {"name": "r²SCAN by independent particles, moved to HSE06's gap, without excitons, local fields, phonons or spin–orbit coupling", "program": "dft", "known_error": "In our tests on 54 crystals with direct gaps over 1.2 eV, it missed the refractive index measured below the gap by 3% on average, while Abbe numbers were about a quarter too high, and absorption near the edge was often only half the measured."}, "notes": ["The remaining notes are on the crystal's structure and ground state.", "A real form can lie above another if it is made at high pressure or temperature. DFT can also misrank two forms, as r²SCAN puts rutile above anatase, and hcp Co above bcc.", "The gap in r²SCAN is typically 20 to 30% too narrow, by our tests."], "values": {"refractive_index_at_long_wavelengths": 1.87, "electronic_permittivity": 3.51, "refractive_index_at_589_nm": 1.89, "refractive_index_at_589_nm_by_polarisation": {"across c": 1.9, "along c": 1.88}, "birefringence_at_long_wavelengths": 0.017, "birefringence_at_589_nm": 0.019, "abbe_number": 66, "onset_of_direct_absorption_at_1_per_μm_eV": 6.28, "onset_above_band_gap_eV": 0.95, "onset_of_direct_absorption_at_10_per_μm_eV": 7.69, "direct_absorption_at_589_nm_per_μm": 0, "efficiency_of_an_ideal_solar_cell_0.5_μm_thick_by_direct_absorption_percent": 0.0}, "measured": ["Measured on BaSiO3 (amorphous): refractive index 1.646 (at 589 nm).", "Measured on BaSiO3 (P212121): refractive index 1.67."], "structure": {"cell": {"a": 5.552, "c": 19.966}, "sites": [["Ba", "3a", 0, 0, 0], ["Ba", "6c", 0, 0, 0.2135], ["Si", "3b", 0, 0, 0.5], ["Si", "6c", 0, 0, 0.3805], ["O", "9e", 0.5, 0, 0], ["O", "18h", 0.1413, 0.8587, 0.5583]], "relaxed_in": "r²SCAN", "starting_structure": "a calculated one from the Materials Project"}, "ground_state": {"method": "r²SCAN", "program": "dft", "energy_above_hull_meV_per_atom": 256, "magnetic_order": "none"}, "notes_on_the_results": {"notes": ["Every transition is moved up by 1.02 eV, which makes the least direct gap 5.59 eV, as in HSE06. The band gap in HSE06 is 5.32 eV, and without phonons nothing is absorbed between the two.", "The transition across r²SCAN's least direct gap, at Γ, is forbidden or nearly so: its Kane energy 2|p|²/m is under 0.01 eV. The first transition at that point whose mean Kane energy is 1 eV or more lies 0.67 eV higher.", "Direct absorption that is under 1 per μm, but can still matter in a thick piece, begins at the least direct gap of 5.59 eV.", "Some polarisation reaches 1 per μm at 6.26 eV, and at 6.36 eV all of them do, a spread of 0.10 eV. By axis, it is first reached at 6.26 eV across c and 6.36 eV along c.", "Up to 13 eV, the mean ε₂, smoothed, has a peak of 4.9 at 10.2 eV.", "The onsets share the error of HSE06's gap. In our tests on crystals other than halides to which it gave 4 to 6 eV, HSE06 missed 14 measured band gaps by 0.4 eV on average, nearly always too narrow, and 28 edges of absorption by as much, either way.", "The remaining notes are on the crystal's structure and ground state.", "The crystal lies 256 meV per atom above another structure of this formula, one from the Materials Project in space group C2/c."]}, "run_times": {"this_property": ["HSE06 single point with band energies (15 atoms, 36 k-points, bands at 1 k-point): 22 s on 16 vCPUs (Intel Xeon).", "r²SCAN single point with independent-particle optics, 2 runs (15 atoms, 108 k-points): 18 s (1 k-point for the optics, 42 empty bands) and 18 min (56 empty bands) on 4 vCPUs (Intel Xeon).", "Together these used 78 vCPU-minutes."]}}